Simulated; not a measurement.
{"formula": "ZnGa2O4", "space_group": "Fd-3m", "property": "the gap and the moments in HISS, a hybrid with two range separations", "method": {"name": "a middle-range hybrid, starting from the crystal as relaxed in r²SCAN", "program": "dft", "run_in": "HISS", "in_general": "HISS has exact exchange only at middle range (Lucero et al., 2012). Spin–orbit coupling and zero-point motion are left out. Allowing for those, in our tests it usually beat HSE06 in main-group semiconductors above 1.5 eV (tetrahedral ones mostly within 0.3), copper and silver halides, and wide-gap ionic crystals, though there it stays too narrow. Narrower gaps were too wide, and transition-metal oxides' by up to 3 eV. The DFT code gives the levels and the moments, and our own scripts find the band edges among them.", "caveats": ["The authors of HISS fitted its three parameters partly to the band gaps of a small set of solids, and this crystal may have been among them."]}, "notes": ["The DFT code calculated the crystal as relaxed in r²SCAN, with no atom moved, in HISS, which has exact exchange only at middle range, on PBE: at most 36%, where two electrons are 0.8 Å apart, and none where they meet or are far apart."], "structure": {"origin_choice": 2, "cell": {"a": 8.328}, "sites": [["Zn", "8a", 0.125, 0.125, 0.125], ["Ga", "16d", 0.5, 0.5, 0.5], ["O", "32e", 0.2616, 0.2616, 0.2616]], "relaxed_in": "r²SCAN", "starting_structure": "a calculated one from the Materials Project"}, "values": {"band_gap_by_HISS_in_eV": 5.47, "excess_of_the_least_direct_gap_over_the_band_gap_by_HISS_in_eV": 0.23}, "notes_on_the_results": {"notes": ["Band gap (HISS): 5.47 eV, indirect, from a point near k = (0.56, 0.56, 0) to Γ. The least direct gap is 5.70 eV, at Γ. r²SCAN's own gap is 3.24 eV, and its least direct gap is 3.42 eV. Here k is in the reciprocal axes of the conventional cell."]}, "run_times": {"this_calculation": ["HISS single point with band energies (14 atoms, 4×4×4 k-mesh, bands at 1 k-point): 48 s on 16 vCPUs (Intel Xeon)."]}}